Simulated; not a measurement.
{"material": "amorphous Zn₀.₉Y₀.₁O₁.₀₅ on InAlAs₂", "family": "amorphous insulators on silicon, germanium and other cubic channels", "design": {"channel": "InAlAs2", "host": "Zn", "guest": "Y", "share": 0.1, "nitrogen": 0}, "what": "one cell of amorphous Zn₀.₉Y₀.₁O₁.₀₅", "formula": "Y6Zn58O67", "method": "Quenched from the melt with the learned potential PET-MAD, which also gave the vibrations, and relaxed with its cell in r²SCAN (our DFT code). The gap with vibrations is from one snapshot, so its difference from the gap at rest is noisy. A gap is at Γ. It passes over one filled level for every 20 anions, and up to as many empty ones that are spread over fewer than ten atoms. The optical permittivity is from r²SCAN in VASP.", "check_against_measurements": {"summary": "This method failed its check, against internal photoemission from one group on 12 channels and photoemission from seven groups on silicon. Between channels, a change in the insulator's conduction edge over the channel's valence edge was 0.68 eV off (root mean square), where 0.5 was allowed and predicting no change gives 0.70. A change of insulator was 0.69 eV off for electrons, against 0.64, and 0.87 for holes, against 0.92. Without silica, both were about twice as far off as predicting no change. Against internal photoemission, the conduction edges of insulators other than silica lay 0.5 eV too low on silicon, on average, and 0.5 eV too high on germanium. Barriers for holes were 0.7 eV too high on average, and Al₂O₃'s and HfO₂'s on silicon 0.9 to 2.3 eV too high. Nine of the alloy channels weren't compared, SiGe among them. The channel's gap, which the barrier for electrons subtracts, is unchecked, as are the density, the permittivity and the bonds.", "properties": {}}, "caveats": ["By our own rule, a cell is partly crystallised if its cations' strongest Bragg peak is over half a perfect crystal's. Glassy ones have 0.15 to 0.4 of it, and some lie between.", "The hybrid's gaps of these glasses can miss those of real films by about 2 eV either way. Silica's is 9.9 eV against a measured 8.9 (Afanas'ev and Stesmans, 2000)."], "quench_ps": 15.0, "partly_crystallised": false, "density_g_cm3": 5.217, "optical_permittivity_zz": 3.928, "gap_ev": {"r2scan": 1.6, "hse06": 2.797, "dielectric_dependent_pbe0": 3.563, "dielectric_dependent_pbe0_with_vibrations": 3.365}, "cations": {"Y": {"anions_around": 6.0, "median_bond_angstrom": 2.269}, "Zn": {"anions_around": 3.914, "median_bond_angstrom": 1.981}}, "largest_force_left_ev_angstrom": 0.042, "structure_from_learned_potential": {"lattice_angstrom": [[11.977, 0.0, 0.0], [0.0, 11.977, 0.0], [0.0, 0.0, 11.977]], "sites_fractional": [["Zn", 0.5832, 0.3773, 0.913], ["Zn", 0.2332, 0.9088, 0.3081], ["Zn", 0.934, 0.6267, 0.8463], ["Zn", 0.3449, 0.8503, 0.8374], ["O", 0.5193, 0.2114, 0.302], ["O", 0.876, 0.6091, 0.0125], ["O", 0.5167, 0.7813, 0.2986], ["O", 0.2984, 0.476, 0.6244], ["Zn", 0.1303, 0.6898, 0.4436], ["O", 0.0318, 0.8081, 0.0637], ["Zn", 0.7997, 0.2256, 0.6142], ["O", 0.3068, 0.8316, 0.1708], ["O", 0.2263, 0.1532, 0.3466], ["Zn", 0.7515, 0.805, 0.8694], ["O", 0.555, 0.0875, 0.7316], ["O", 0.5826, 0.9708, 0.1314], ["Zn", 0.0054, 0.02, 0.6149], ["Zn", 0.3581, 0.6952, 0.6483], ["Zn", 0.186, 0.8675, 0.0739], ["O", 0.6268, 0.766, 0.7561], ["O", 0.4416, 0.5917, 0.1605], ["O", 0.0406, 0.5579, 0.4953], ["Zn", 0.6027, 0.8531, 0.4167], ["O", 0.8775, 0.9336, 0.5475], ["Zn", 0.945, 0.2434, 0.4194], ["Zn", 0.7358, 0.9994, 0.5149], ["O", 0.3345, 0.8862, 0.4238], ["O", 0.3778, 0.1769, 0.0008], ["Zn", 0.9543, 0.8859, 0.1836], ["Zn", 0.5268, 0.6816, 0.8635], ["Y", 0.5156, 0.1598, 0.1143], ["Zn", 0.1892, 0.8612, 0.618], ["O", 0.0143, 0.206, 0.1476], ["Zn", 0.7197, 0.9274, 0.2131], ["Zn", 0.6496, 0.1443, 0.8429], ["O", 0.5854, 0.9257, 0.562], ["Zn", 0.2789, 0.0781, 0.0734], ["Zn", 0.5887, 0.5819, 0.4842], ["O", 0.9682, 0.1649, 0.6533], ["Zn", 0.2324, 0.6444, 0.8934], ["O", 0.3977, 0.1016, 0.5114], ["O", 0.5814, 0.4823, 0.3583], ["Zn", 0.7334, 0.4501, 0.2962], ["Zn", 0.0967, 0.1155, 0.2604], ["Zn", 0.9259, 0.8151, 0.66], ["O", 0.0459, 0.4363, 0.6937], ["O", 0.8213, 0.794, 0.2355], ["Zn", 0.2312, 0.1028, 0.5083], ["O", 0.548, 0.3442, 0.0754], ["Zn", 0.3891, 0.1186, 0.346], ["O", 0.2066, 0.8151, 0.9073], ["O", 0.6844, 0.7588, 0.0062], ["O", 0.1979, 0.6989, 0.5995], ["Zn", 0.3318, 0.5318, 0.4732], ["O", 0.2566, 0.4021, 0.8733], ["Zn", 0.0368, 0.1531, 0.998], ["Zn", 0.4905, 0.3507, 0.3819], ["Zn", 0.5358, 0.1605, 0.591], ["Zn", 0.3755, 0.7153, 0.0743], ["Zn", 0.9212, 0.1625, 0.8049], ["O", 0.8467, 0.5281, 0.3785], ["Zn", 0.581, 0.4144, 0.6557], ["O", 0.5856, 0.5496, 0.93], ["O", 0.9307, 0.0504, 0.9146], ["O", 0.9017, 0.7842, 0.8247], ["Zn", 0.7744, 0.6882, 0.118], ["O", 0.2004, 0.2567, 0.5584], ["O", 0.132, 0.9815, 0.5169], ["O", 0.2387, 0.354, 0.1329], ["Zn", 0.7849, 0.0372, 0.9923], ["Zn", 0.5992, 0.9319, 0.7272], ["O", 0.4951, 0.3188, 0.5496], ["O", 0.3483, 0.8663, 0.6795], ["Zn", 0.0031, 0.4891, 0.3539], ["O", 0.4994, 0.3724, 0.7809], ["Y", 0.2767, 0.516, 0.2084], ["O", 0.8892, 0.3322, 0.5328], ["Zn", 0.5665, 0.6307, 0.2639], ["O", 0.7441, 0.3858, 0.9666], ["O", 0.1475, 0.0276, 0.0072], ["O", 0.6906, 0.159, 0.5184], ["O", 0.0177, 0.7889, 0.3938], ["O", 0.7583, 0.269, 0.2497], ["O", 0.9516, 0.1006, 0.3578], ["O", 0.6743, 0.1593, 0.005], ["Zn", 0.453, 0.9027, 0.2038], ["O", 0.7737, 0.235, 0.7726], ["Zn", 0.6994, 0.6944, 0.633], ["O", 0.8457, 0.0091, 0.1407], ["Zn", 0.0998, 0.413, 0.8483], ["Zn", 0.0054, 0.9485, 0.4081], ["Zn", 0.3818, 0.738, 0.3869], ["O", 0.0821, 0.5776, 0.8881], ["O", 0.8607, 0.6862, 0.5982], ["Y", 0.0486, 0.6253, 0.0673], ["O", 0.002, 0.2857, 0.8945], ["O", 0.4423, 0.6473, 0.5171], ["O", 0.6815, 0.5206, 0.6048], ["O", 0.0752, 0.514, 0.2078], ["O", 0.3705, 0.6352, 0.8012], ["Zn", 0.2092, 0.3084, 0.3907], ["Zn", 0.8563, 0.3607, 0.8565], ["Y", 0.8553, 0.7088, 0.4049], ["O", 0.3757, 0.0487, 0.1994], ["Zn", 0.5859, 0.8872, 0.9948], ["O", 0.3341, 0.4065, 0.3688], ["Y", 0.8823, 0.5019, 0.6018], ["Zn", 0.301, 0.3132, 0.992], ["Zn", 0.0855, 0.3475, 0.1788], ["O", 0.6887, 0.5611, 0.1783], ["O", 0.6871, 0.9614, 0.8791], ["O", 0.2589, 0.6328, 0.3597], ["Zn", 0.8712, 0.1493, 0.217], ["Zn", 0.3414, 0.3221, 0.5911], ["Zn", 0.3677, 0.4685, 0.7808], ["O", 0.0953, 0.9532, 0.2464], ["Zn", 0.0574, 0.2954, 0.6219], ["O", 0.6797, 0.719, 0.4644], ["Zn", 0.7158, 0.2996, 0.0944], ["Zn", 0.421, 0.9447, 0.5528], ["Zn", 0.5581, 0.5057, 0.0874], ["O", 0.8403, 0.5098, 0.7891], ["Y", 0.0386, 0.8985, 0.8928], ["Zn", 0.6653, 0.1608, 0.3544], ["O", 0.6824, 0.9926, 0.3559], ["O", 0.237, 0.625, 0.0584], ["Zn", 0.7466, 0.5488, 0.9367], ["Zn", 0.1461, 0.5429, 0.6244], ["O", 0.4494, 0.8045, 0.9524], ["O", 0.057, 0.3346, 0.3468], ["O", 0.0589, 0.899, 0.7117]]}, "structure_after_r2scan": {"lattice_angstrom": [[11.849, 0.089, -0.138], [0.089, 11.964, 0.226], [-0.138, 0.226, 12.125]], "sites_fractional": [["Zn", 0.5829, 0.3723, 0.9128], ["Zn", 0.2444, 0.9228, 0.294], ["Zn", 0.9284, 0.6268, 0.8445], ["Zn", 0.3361, 0.834, 0.8314], ["O", 0.5183, 0.2137, 0.3001], ["O", 0.871, 0.6113, 0.011], ["O", 0.5204, 0.7764, 0.2969], ["O", 0.3008, 0.4742, 0.6254], ["Zn", 0.1302, 0.6939, 0.4392], ["O", 0.0305, 0.8115, 0.0654], ["Zn", 0.8005, 0.2243, 0.6142], ["O", 0.3089, 0.8308, 0.1676], ["O", 0.2276, 0.1583, 0.3498], ["Zn", 0.7514, 0.8059, 0.8737], ["O", 0.5585, 0.0846, 0.7286], ["O", 0.5812, 0.9703, 0.1286], ["Zn", 0.0062, 0.0216, 0.6115], ["Zn", 0.3611, 0.6928, 0.6443], ["Zn", 0.1894, 0.8628, 0.0648], ["O", 0.6284, 0.7668, 0.7561], ["O", 0.4414, 0.5894, 0.1602], ["O", 0.0377, 0.5623, 0.492], ["Zn", 0.5981, 0.8527, 0.4165], ["O", 0.8813, 0.933, 0.5456], ["Zn", 0.9382, 0.2478, 0.4188], ["Zn", 0.7361, 0.9951, 0.5126], ["O", 0.3496, 0.8929, 0.4107], ["O", 0.3727, 0.1849, 0.0027], ["Zn", 0.9593, 0.8829, 0.1882], ["Zn", 0.5305, 0.6854, 0.8693], ["Y", 0.5134, 0.16, 0.115], ["Zn", 0.1863, 0.8581, 0.6215], ["O", 0.0135, 0.2105, 0.1456], ["Zn", 0.7198, 0.926, 0.2165], ["Zn", 0.6509, 0.1405, 0.842], ["O", 0.5874, 0.9236, 0.5603], ["Zn", 0.2767, 0.0803, 0.0702], ["Zn", 0.5932, 0.58, 0.4815], ["O", 0.9707, 0.1631, 0.6581], ["Zn", 0.2344, 0.6224, 0.8978], ["O", 0.4003, 0.1021, 0.51], ["O", 0.5826, 0.4817, 0.3598], ["Zn", 0.7344, 0.4485, 0.2961], ["Zn", 0.0972, 0.1232, 0.2645], ["Zn", 0.9257, 0.8143, 0.6609], ["O", 0.0493, 0.4348, 0.6938], ["O", 0.819, 0.7894, 0.2328], ["Zn", 0.2328, 0.1037, 0.5094], ["O", 0.546, 0.3423, 0.0732], ["Zn", 0.3903, 0.12, 0.3453], ["O", 0.2002, 0.8076, 0.907], ["O", 0.6751, 0.7525, 0.0014], ["O", 0.1978, 0.6986, 0.5945], ["Zn", 0.3345, 0.5321, 0.4751], ["O", 0.2608, 0.4286, 0.8839], ["Zn", 0.0362, 0.1503, 0.0024], ["Zn", 0.4917, 0.3493, 0.383], ["Zn", 0.5397, 0.157, 0.5866], ["Zn", 0.3745, 0.7153, 0.0715], ["Zn", 0.9235, 0.1618, 0.8061], ["O", 0.8438, 0.5299, 0.3781], ["Zn", 0.5849, 0.409, 0.6565], ["O", 0.5814, 0.5434, 0.9282], ["O", 0.9276, 0.0513, 0.9208], ["O", 0.8994, 0.7861, 0.824], ["Zn", 0.7717, 0.6876, 0.1174], ["O", 0.202, 0.2561, 0.5613], ["O", 0.1339, 0.9822, 0.5179], ["O", 0.2382, 0.3597, 0.1391], ["Zn", 0.7829, 0.037, 0.9983], ["Zn", 0.5974, 0.9295, 0.7256], ["O", 0.4992, 0.3181, 0.5502], ["O", 0.3488, 0.8627, 0.6754], ["Zn", 0.0026, 0.492, 0.3542], ["O", 0.5001, 0.367, 0.779], ["Y", 0.2761, 0.5189, 0.2143], ["O", 0.8909, 0.3334, 0.5343], ["Zn", 0.5678, 0.6277, 0.2602], ["O", 0.747, 0.381, 0.9671], ["O", 0.1494, 0.0242, 0.0018], ["O", 0.6951, 0.1568, 0.5156], ["O", 0.0137, 0.7934, 0.3853], ["O", 0.7597, 0.2694, 0.2508], ["O", 0.9513, 0.1062, 0.3602], ["O", 0.6692, 0.1602, 0.0042], ["Zn", 0.4548, 0.9013, 0.2028], ["O", 0.7725, 0.2363, 0.7704], ["Zn", 0.6982, 0.6959, 0.6345], ["O", 0.8458, 0.0094, 0.1467], ["Zn", 0.0995, 0.4136, 0.8502], ["Zn", 0.01, 0.9516, 0.4058], ["Zn", 0.3828, 0.7391, 0.3838], ["O", 0.0759, 0.5736, 0.8927], ["O", 0.8629, 0.6848, 0.6018], ["Y", 0.0458, 0.6283, 0.0653], ["O", 0.0057, 0.2832, 0.8932], ["O", 0.4448, 0.646, 0.517], ["O", 0.6822, 0.5197, 0.6082], ["O", 0.0736, 0.518, 0.2095], ["O", 0.3702, 0.6396, 0.8007], ["Zn", 0.2068, 0.3112, 0.3958], ["Zn", 0.856, 0.3584, 0.8571], ["Y", 0.8552, 0.7081, 0.4067], ["O", 0.3707, 0.0478, 0.2024], ["Zn", 0.5816, 0.8882, 0.9954], ["O", 0.333, 0.4079, 0.375], ["Y", 0.881, 0.5009, 0.606], ["Zn", 0.3032, 0.3279, 0.0014], ["Zn", 0.0825, 0.3517, 0.1804], ["O", 0.6869, 0.5563, 0.1742], ["O", 0.6866, 0.9617, 0.8852], ["O", 0.2594, 0.6361, 0.3596], ["Zn", 0.8731, 0.1488, 0.2163], ["Zn", 0.3449, 0.321, 0.5926], ["Zn", 0.3741, 0.4719, 0.7792], ["O", 0.0956, 0.9622, 0.2493], ["Zn", 0.0574, 0.2955, 0.622], ["O", 0.6807, 0.7193, 0.468], ["Zn", 0.7156, 0.2966, 0.0953], ["Zn", 0.4203, 0.9426, 0.5498], ["Zn", 0.5535, 0.5031, 0.0852], ["O", 0.8394, 0.5084, 0.7897], ["Y", 0.0354, 0.8995, 0.8908], ["Zn", 0.6672, 0.1609, 0.3536], ["O", 0.6793, 0.9915, 0.3543], ["O", 0.2355, 0.6252, 0.0611], ["Zn", 0.7442, 0.5444, 0.9408], ["Zn", 0.1461, 0.5425, 0.6207], ["O", 0.4463, 0.8048, 0.951], ["O", 0.0528, 0.3356, 0.346], ["O", 0.059, 0.8983, 0.7127]]}, "run_times": ["r²SCAN and HSE06 on the channel's crystal in our DFT code (8 atoms): 322 s on 16 vCPUs (Intel Xeon).", "melt, quench and vibrations of the glass with PET-MAD, 6 runs (131 atoms): 2,338 to 2,551 s each on 4 vCPUs (AMD EPYC).", "r²SCAN relaxation of the glass in our DFT code, 6 runs (131 atoms): 335 to 768 s each on 16 vCPUs (Intel Xeon).", "levels of the glass in our DFT code, once with HSE06 and twice with dielectric-dependent PBE0, 6 runs (131 atoms): 613 to 1,417 s each on 16 vCPUs (AMD EPYC, Intel Xeon).", "melt and quench of the insulator on the channel with PET-MAD, 10 runs (295 atoms): 610 to 1,778 s each on 16 vCPUs (AMD EPYC, Intel Xeon).", "r²SCAN relaxation of the stack in our DFT code, 10 runs (295 atoms): 332 to 806 s each on 16 vCPUs (AMD EPYC, Intel Xeon)."]}